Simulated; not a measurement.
{"formula": "Rb3Ta(O2)4", "space_group": "I-42m", "property": "Seebeck coefficient against doping and temperature", "of": {"carriers": "holes"}, "method": {"name": "Boltzmann equation at a constant relaxation time, on r²SCAN's bands with spin–orbit coupling", "program": "The DFT code and BoltzTraP2 26.3.1", "known_error": "In our only tests with gaps over 1 eV in r²SCAN, on three oxides and TiCoSb, whose gaps reach 2.2 eV, it fell short of all 14 measured coefficients, typically by a third."}, "notes": ["BoltzTraP2 interpolated the bands from 67 k-points that symmetry leaves distinct, and misses further points near the edges by about 1 meV.", "Each mass is that of one parabolic band with as many holes and the same conductivity or Seebeck coefficient.", "While one sign of carrier conducts, the coefficient depends on how the relaxation time changes with energy, and not on its length. The second set of values has scattering in proportion to the density of states, which in doped crystals missed measurements by more, nearly always falling short, and sometimes had the wrong sign.", "Doping only moves the Fermi level in the static crystal's bands, which is crude at 10²¹ per cm³. Phonon drag and polarons are left out, and whether the crystal can be so doped or so heated isn't calculated.", "The remaining notes are on the crystal's structure and ground state.", "In a wide-gap oxide of Ti, V, Nb, Ta, Mo or W, the gap in r²SCAN is typically 0 to 15% below the measured edge of absorption, by our tests."], "caution": "Some of these results are doubtful; see the notes after them.", "structure": {"cell": {"a": 7.096, "c": 7.977}, "sites": [["Rb", "2a", 0, 0, 0], ["Rb", "4d", 0, 0.5, 0.25], ["Ta", "2b", 0, 0, 0.5], ["O", "8i", 0.135, 0.135, 0.3153], ["O", "8i", 0.2045, 0.2045, 0.4809]], "relaxed_in": "r²SCAN", "starting_structure": "a calculated one from the Materials Project"}, "values": {"net_doping_per_cm3": [1e+18, 1e+19, 1e+20, 1e+21], "seebeck_coefficient_microvolt_per_K": {"300 K": [748, 549, 351, 153], "600 K": [798, 600, 402, 202], "900 K": [829, 631, 432, 233]}, "seebeck_coefficient_with_scattering_by_density_of_states_microvolt_per_K": {"300 K": [716, 517, 320, 126], "600 K": [776, 578, 379, 180], "900 K": [811, 613, 414, 215]}, "seebeck_coefficient_by_axis_microvolt_per_K": {"a": {"300 K": [748, 550, 351, 153], "600 K": [797, 598, 400, 200], "900 K": [826, 628, 429, 230]}, "c": {"300 K": [725, 527, 331, 160], "600 K": [860, 662, 464, 276], "900 K": [905, 707, 508, 312]}}, "conductivity_over_relaxation_time_1e18_per_ohm_m_s": {"300 K": [0.0041, 0.041, 0.4, 3.6], "600 K": [0.0023, 0.023, 0.23, 2.1], "900 K": [0.0014, 0.014, 0.14, 1.3]}, "conductivity_over_relaxation_time_by_axis_1e18_per_ohm_m_s": {"a": {"300 K": [0.006, 0.06, 0.59, 5.3], "600 K": [0.0034, 0.034, 0.34, 3.0], "900 K": [0.0021, 0.021, 0.21, 1.9]}, "c": {"300 K": [0.00028, 0.0027, 0.027, 0.21], "600 K": [0.00019, 0.0019, 0.019, 0.18], "900 K": [0.00016, 0.0016, 0.016, 0.16]}}, "fermi_level_below_the_valence_band_top_eV": {"300 K": [-0.17, -0.11, -0.05, 0.02], "600 K": [-0.4, -0.28, -0.16, -0.04], "900 K": [-0.65, -0.47, -0.29, -0.11]}, "conductivity_mass_in_electron_masses": {"300 K": [6.9, 6.9, 7.0, 7.8], "600 K": [12, 12, 12, 14], "900 K": [20, 20, 20, 21]}, "seebeck_mass_in_electron_masses": {"300 K": [7.2, 7.2, 7.1, 6.3], "600 K": [5.3, 5.3, 5.3, 4.9], "900 K": [4.5, 4.5, 4.5, 4.2]}, "highest_power_factor_over_relaxation_time_1e10_W_per_m_K2_s": {"300 K": 8.9, "600 K": 8.5, "900 K": 7.2}, "doping_at_that_power_factor_per_cm3": {"300 K": 7e+20, "600 K": 1e+21, "900 K": 1e+21}, "seebeck_coefficient_at_that_power_factor_microvolt_per_K": {"300 K": 186, "600 K": 202, "900 K": 233}, "gap_of_these_bands_eV": 3.92}, "ground_state": {"method": "r²SCAN", "program": "dft", "energy_above_hull_meV_per_atom": 96, "magnetic_order": "none"}, "notes_on_the_results": {"notes": ["The holes are so heavy that they may hop rather than move in bands, which the calculation assumes.", "The bands have a gap of 3.92 eV, against a gap of 3.93 eV without spin–orbit coupling.", "Within 0.3 eV of their top, the valence bands have maxima at the zone-boundary point k = (0.5, 0.5, 0) (one valley), at the zone-boundary point k = (0, 0, 1) (one valley, in one spin–orbit branch, 0.16 eV lower), at Γ (one valley, 0.23 eV lower) and at a point near k = (0, 0, 0.5) (2 valleys, 0.26 eV lower). Here k is in the reciprocal axes of the conventional cell. Valleys with a barrier of under 15 meV between them count as one. Where the coupling parts the spins, a valley that is named for a point may lie beside it.", "The values without an axis are for grains of all orientations side by side. It can conduct under 5% as well along c as it does at best, so the coefficient there is of little use.", "The highest power factor is sought among the dopings of 10¹⁷ to 10²¹ per cm³ that give the coefficient the carriers' own sign, and leave the Fermi level within 0.5 eV of the gap. At 600 and 900 K it is still rising at one of those limits."]}, "run_times": {"this_property": ["r²SCAN+SOC single point with band energies, 3 runs (12 atoms, 75 k-points): from 12 s (bands at 5 k-points) to 40 s (bands at 75 k-points) on 16 vCPUs (Intel Xeon), summing to 68 s.", "BoltzTraP2, band interpolation and Boltzmann transport (12 atoms, 18 bands, 67 irreducible k-points): 9 s on 4 vCPUs (AMD EPYC).", "BoltzTraP2, band interpolation and search for valleys (12 atoms, 18 bands, 67 irreducible k-points): 4 s on 4 vCPUs (AMD EPYC).", "Together these used 19 vCPU-minutes."]}}